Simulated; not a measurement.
{"material": "amorphous Pr₀.₇Ga₀.₃O₁.₅ on GaN", "family": "amorphous insulators on GaN and silicon carbide", "design": {"channel": "GaN", "host": "Pr", "guest": "Ga", "share": 0.3, "nitrogen": 0}, "what": "one periodic stack of amorphous Pr₀.₇Ga₀.₃O₁.₅ and GaN(0001), with two interfaces", "formula": "Ga132Pr28H18N120O69", "method": "Quenched from the melt with the learned potential PET-MAD, and partly relaxed in r²SCAN (our DFT code) with the channel's inner planes held. The barriers use this stack's line-up, HSE06 edges for the channel, and dielectric-dependent PBE0 edges for the vibrating glass. The channel is two mirrored halves, whose backs are capped with hydrogen and face each other across a gap.", "check_against_measurements": {"summary": "Barriers for holes were compared with 18 photoemission values from three groups, mostly of simple oxides on GaN. A change of insulator within one group's values was 0.63 eV off, against 1.03 eV for predicting no change, but among the metal oxides alone it was hardly better than predicting no change. Barriers for electrons failed the same check (1.6 eV off, no better than no change), and oxynitrides, the interface's own dipole and the other properties are unchecked.", "properties": {"barrier for holes": {"bar": "missed, with an error in a change of 0.63 eV, where 0.5 was allowed and predicting no change gives 1.03", "least_change_taken_as_resolved": "0.65 eV"}}, "failed": {"barrier for electrons": "an error in a change of 1.63 eV, against a bar of 0.50 and 1.60 for predicting no change"}}, "known_limit": "Against 12 measured cases on GaN and SiC, ten of this method's conduction edges were within about 0.8 eV, as often high as low. MgO's was about 3 eV too low, and that of an oxide of Al and Ti 1.5 eV too high. So a change in the barrier for electrons between insulators was no better than predicting none. Where our DFT code holds a lanthanide's 4f shell in the core, it uses pslibrary's PAW files with an added f projector. That projector was set by agreement with VASP, so a repeat in VASP isn't wholly independent.", "caveats": ["The learned potential treated Pr as La. DFT has Pr with its 4f shell in the core, so the edges leave out any 4f levels.", "By our own rule, a cell is partly crystallised if its cations' strongest Bragg peak is over half a perfect crystal's. Glassy ones have 0.15 to 0.4 of it, and some lie between.", "The hybrid's gaps of these glasses can miss those of real films by about 2 eV either way. Silica's is 9.9 eV against a measured 8.9 (Afanas'ev and Stesmans, 2000), and MgO's barriers on GaN are 2.3 eV for holes and 0.1 for electrons, against a measured 1.2 and 2.8 (Supardan and colleagues, 2019)."], "quench_ps": 13.8, "partly_crystallised": false, "strongest_bragg_peak_of_the_cations": 0.26, "barriers_ev": {"electrons": 1.051, "holes": 0.943}, "r2scan_gap_at_one_k_point_ev": 2.406, "largest_force_left_ev_angstrom": 0.09, "structure_from_learned_potential": {"lattice_angstrom": [[9.567, 5.524, 0.0], [-9.567, 5.524, 0.0], [0.0, 0.0, 46.676]], "sites_fractional": [["Ga", 0.0079, 0.5223, 0.5998], ["Ga", 0.1542, 0.8166, 0.5989], ["Ga", 0.0046, 0.0031, 0.5997], ["Ga", 0.1692, 0.3357, 0.6021], ["Ga", 0.3381, 0.6698, 0.5995], ["Ga", 0.3298, 0.1646, 0.601], ["Ga", 0.4996, 0.5, 0.6016], ["Ga", 0.6691, 0.8356, 0.5986], ["Ga", 0.4979, 0.0029, 0.6008], ["Ga", 0.6741, 0.335, 0.6024], ["Ga", 0.8313, 0.6675, 0.6035], ["Ga", 0.8297, 0.1612, 0.6025], ["N", 0.177, 0.6677, 0.5835], ["N", 0.3238, 0.993, 0.5882], ["N", 0.1675, 0.1709, 0.5867], ["N", 0.334, 0.4997, 0.5873], ["N", 0.5029, 0.8382, 0.587], ["N", 0.5031, 0.3323, 0.5891], ["N", 0.6661, 0.6656, 0.5873], ["N", 0.8376, 0.0026, 0.5865], ["N", 0.6684, 0.1679, 0.5876], ["N", 0.833, 0.504, 0.5876], ["N", 0.9948, 0.8319, 0.5875], ["N", 0.9989, 0.34, 0.5914], ["Ga", 0.1681, 0.6667, 0.5433], ["Ga", 0.3321, 0.999, 0.5457], ["Ga", 0.167, 0.1675, 0.5452], ["Ga", 0.3334, 0.4998, 0.5455], ["Ga", 0.5, 0.834, 0.5452], ["Ga", 0.5009, 0.3335, 0.5463], ["Ga", 0.6669, 0.666, 0.5455], ["Ga", 0.8341, 0.0008, 0.545], ["Ga", 0.6673, 0.1672, 0.5457], ["Ga", 0.8326, 0.5006, 0.5456], ["Ga", 0.9985, 0.8326, 0.5453], ["Ga", 0.9999, 0.3342, 0.5467], ["N", 0.0, 0.5, 0.5318], ["N", 0.1667, 0.8333, 0.5318], ["N", 0.0, 0.0, 0.5318], ["N", 0.1667, 0.3333, 0.5318], ["N", 0.3333, 0.6667, 0.5318], ["N", 0.3333, 0.1667, 0.5318], ["N", 0.5, 0.5, 0.5318], ["N", 0.6667, 0.8333, 0.5318], ["N", 0.5, 0.0, 0.5318], ["N", 0.6667, 0.3333, 0.5318], ["N", 0.8333, 0.6667, 0.5318], ["N", 0.8333, 0.1667, 0.5318], ["Ga", 0.0, 0.5, 0.4898], ["Ga", 0.1667, 0.8333, 0.4898], ["Ga", 0.0, 0.0, 0.4898], ["Ga", 0.1667, 0.3333, 0.4898], ["Ga", 0.3333, 0.6667, 0.4898], ["Ga", 0.3333, 0.1667, 0.4898], ["Ga", 0.5, 0.5, 0.4898], ["Ga", 0.6667, 0.8333, 0.4898], ["Ga", 0.5, 0.0, 0.4898], ["Ga", 0.6667, 0.3333, 0.4898], ["Ga", 0.8333, 0.6667, 0.4898], ["Ga", 0.8333, 0.1667, 0.4898], ["N", 0.1667, 0.6667, 0.4761], ["N", 0.3333, 1.0, 0.4761], ["N", 0.1667, 0.1667, 0.4761], ["N", 0.3333, 0.5, 0.4761], ["N", 0.5, 0.8333, 0.4761], ["N", 0.5, 0.3333, 0.4761], ["N", 0.6667, 0.6667, 0.4761], ["N", 0.8333, 1.0, 0.4761], ["N", 0.6667, 0.1667, 0.4761], ["N", 0.8333, 0.5, 0.4761], ["N", 0.0, 0.8333, 0.4761], ["N", 1.0, 0.3333, 0.4761], ["Ga", 0.1667, 0.6667, 0.4342], ["Ga", 0.3333, 1.0, 0.4342], ["Ga", 0.1667, 0.1667, 0.4342], ["Ga", 0.3333, 0.5, 0.4342], ["Ga", 0.5, 0.8333, 0.4342], ["Ga", 0.5, 0.3333, 0.4342], ["Ga", 0.6667, 0.6667, 0.4342], ["Ga", 0.8333, 1.0, 0.4342], ["Ga", 0.6667, 0.1667, 0.4342], ["Ga", 0.8333, 0.5, 0.4342], ["Ga", 0.0, 0.8333, 0.4342], ["Ga", 1.0, 0.3333, 0.4342], ["N", 0.0, 0.5, 0.4205], ["N", 0.1667, 0.8333, 0.4205], ["N", 0.0, 0.0, 0.4205], ["N", 0.1667, 0.3333, 0.4205], ["N", 0.3333, 0.6667, 0.4205], ["N", 0.3333, 0.1667, 0.4205], ["N", 0.5, 0.5, 0.4205], ["N", 0.6667, 0.8333, 0.4205], ["N", 0.5, 0.0, 0.4205], ["N", 0.6667, 0.3333, 0.4205], ["N", 0.8333, 0.6667, 0.4205], ["N", 0.8333, 0.1667, 0.4205], ["Ga", 0.0, 0.5, 0.3785], ["Ga", 0.1667, 0.8333, 0.3785], ["Ga", 0.0, 0.0, 0.3785], ["Ga", 0.1667, 0.3333, 0.3785], ["Ga", 0.3333, 0.6667, 0.3785], ["Ga", 0.3333, 0.1667, 0.3785], ["Ga", 0.5, 0.5, 0.3785], ["Ga", 0.6667, 0.8333, 0.3785], ["Ga", 0.5, 0.0, 0.3785], ["Ga", 0.6667, 0.3333, 0.3785], ["Ga", 0.8333, 0.6667, 0.3785], ["Ga", 0.8333, 0.1667, 0.3785], ["N", 0.1667, 0.6667, 0.3648], ["N", 0.3333, 1.0, 0.3648], ["N", 0.1667, 0.1667, 0.3648], ["N", 0.3333, 0.5, 0.3648], ["N", 0.5, 0.8333, 0.3648], ["N", 0.5, 0.3333, 0.3648], ["N", 0.6667, 0.6667, 0.3648], ["N", 0.8333, 1.0, 0.3648], ["N", 0.6667, 0.1667, 0.3648], ["N", 0.8333, 0.5, 0.3648], ["N", 0.0, 0.8333, 0.3648], ["N", 1.0, 0.3333, 0.3648], ["H", 0.3333, 1.0, 0.343], ["H", 0.1667, 0.1667, 0.343], ["H", 0.3333, 0.5, 0.343], ["H", 0.5, 0.8333, 0.343], ["H", 0.6667, 0.6667, 0.343], ["H", 0.6667, 0.1667, 0.343], ["H", 0.8333, 0.5, 0.343], ["H", 0.0, 0.8333, 0.343], ["H", 1.0, 0.3333, 0.343], ["Ga", 0.9975, 0.5006, 0.0012], ["Ga", 0.1697, 0.8311, 0.0089], ["Ga", 0.0003, 0.0024, 0.0015], ["Ga", 0.1761, 0.3269, 0.0001], ["Ga", 0.3345, 0.66, 0.9982], ["Ga", 0.3244, 0.1487, 0.0008], ["Ga", 0.5014, 0.4953, 0.9994], ["Ga", 0.6712, 0.8351, 0.9989], ["Ga", 0.4992, 0.9908, 0.9978], ["Ga", 0.6653, 0.3293, 0.9985], ["Ga", 0.8327, 0.6618, 0.9993], ["Ga", 0.8389, 0.166, 0.9996], ["N", 0.169, 0.6629, 0.0142], ["N", 0.3395, 0.9932, 0.0157], ["N", 0.1672, 0.161, 0.0156], ["N", 0.3366, 0.4983, 0.0137], ["N", 0.5001, 0.8269, 0.0126], ["N", 0.4951, 0.3224, 0.0125], ["N", 0.6688, 0.6662, 0.013], ["N", 0.8334, 0.999, 0.0147], ["N", 0.6659, 0.1614, 0.0118], ["N", 0.8293, 0.4953, 0.0143], ["N", 0.0006, 0.8311, 0.0134], ["N", 0.007, 0.3353, 0.0126], ["Ga", 0.1675, 0.664, 0.0567], ["Ga", 0.3367, 0.0016, 0.0572], ["Ga", 0.167, 0.1666, 0.0565], ["Ga", 0.3341, 0.5, 0.0553], ["Ga", 0.5001, 0.8326, 0.0548], ["Ga", 0.4998, 0.3323, 0.0549], ["Ga", 0.6665, 0.6669, 0.055], ["Ga", 0.8325, 0.9998, 0.056], ["Ga", 0.6665, 0.166, 0.0546], ["Ga", 0.8321, 0.4991, 0.0558], ["Ga", 0.9978, 0.833, 0.0564], ["Ga", 0.0011, 0.333, 0.0551], ["N", 0.0, 0.5, 0.0694], ["N", 0.1667, 0.8333, 0.0694], ["N", 0.0, 0.0, 0.0694], ["N", 0.1667, 0.3333, 0.0694], ["N", 0.3333, 0.6667, 0.0694], ["N", 0.3333, 0.1667, 0.0694], ["N", 0.5, 0.5, 0.0694], ["N", 0.6667, 0.8333, 0.0694], ["N", 0.5, 0.0, 0.0694], ["N", 0.6667, 0.3333, 0.0694], ["N", 0.8333, 0.6667, 0.0694], ["N", 0.8333, 0.1667, 0.0694], ["Ga", 0.0, 0.5, 0.1113], ["Ga", 0.1667, 0.8333, 0.1113], ["Ga", 0.0, 0.0, 0.1113], ["Ga", 0.1667, 0.3333, 0.1113], ["Ga", 0.3333, 0.6667, 0.1113], ["Ga", 0.3333, 0.1667, 0.1113], ["Ga", 0.5, 0.5, 0.1113], ["Ga", 0.6667, 0.8333, 0.1113], ["Ga", 0.5, 0.0, 0.1113], ["Ga", 0.6667, 0.3333, 0.1113], ["Ga", 0.8333, 0.6667, 0.1113], ["Ga", 0.8333, 0.1667, 0.1113], ["N", 0.1667, 0.6667, 0.125], ["N", 0.3333, 1.0, 0.125], ["N", 0.1667, 0.1667, 0.125], ["N", 0.3333, 0.5, 0.125], ["N", 0.5, 0.8333, 0.125], ["N", 0.5, 0.3333, 0.125], ["N", 0.6667, 0.6667, 0.125], ["N", 0.8333, 1.0, 0.125], ["N", 0.6667, 0.1667, 0.125], ["N", 0.8333, 0.5, 0.125], ["N", 0.0, 0.8333, 0.125], ["N", 1.0, 0.3333, 0.125], ["Ga", 0.1667, 0.6667, 0.1669], ["Ga", 0.3333, 1.0, 0.1669], ["Ga", 0.1667, 0.1667, 0.1669], ["Ga", 0.3333, 0.5, 0.1669], ["Ga", 0.5, 0.8333, 0.1669], ["Ga", 0.5, 0.3333, 0.1669], ["Ga", 0.6667, 0.6667, 0.1669], ["Ga", 0.8333, 1.0, 0.1669], ["Ga", 0.6667, 0.1667, 0.1669], ["Ga", 0.8333, 0.5, 0.1669], ["Ga", 0.0, 0.8333, 0.1669], ["Ga", 1.0, 0.3333, 0.1669], ["N", 0.0, 0.5, 0.1806], ["N", 0.1667, 0.8333, 0.1806], ["N", 0.0, 0.0, 0.1806], ["N", 0.1667, 0.3333, 0.1806], ["N", 0.3333, 0.6667, 0.1806], ["N", 0.3333, 0.1667, 0.1806], ["N", 0.5, 0.5, 0.1806], ["N", 0.6667, 0.8333, 0.1806], ["N", 0.5, 0.0, 0.1806], ["N", 0.6667, 0.3333, 0.1806], ["N", 0.8333, 0.6667, 0.1806], ["N", 0.8333, 0.1667, 0.1806], ["Ga", 0.0, 0.5, 0.2226], ["Ga", 0.1667, 0.8333, 0.2226], ["Ga", 0.0, 0.0, 0.2226], ["Ga", 0.1667, 0.3333, 0.2226], ["Ga", 0.3333, 0.6667, 0.2226], ["Ga", 0.3333, 0.1667, 0.2226], ["Ga", 0.5, 0.5, 0.2226], ["Ga", 0.6667, 0.8333, 0.2226], ["Ga", 0.5, 0.0, 0.2226], ["Ga", 0.6667, 0.3333, 0.2226], ["Ga", 0.8333, 0.6667, 0.2226], ["Ga", 0.8333, 0.1667, 0.2226], ["N", 0.1667, 0.6667, 0.2363], ["N", 0.3333, 1.0, 0.2363], ["N", 0.1667, 0.1667, 0.2363], ["N", 0.3333, 0.5, 0.2363], ["N", 0.5, 0.8333, 0.2363], ["N", 0.5, 0.3333, 0.2363], ["N", 0.6667, 0.6667, 0.2363], ["N", 0.8333, 1.0, 0.2363], ["N", 0.6667, 0.1667, 0.2363], ["N", 0.8333, 0.5, 0.2363], ["N", 0.0, 0.8333, 0.2363], ["N", 1.0, 0.3333, 0.2363], ["H", 0.3333, 1.0, 0.2581], ["H", 0.1667, 0.1667, 0.2581], ["H", 0.3333, 0.5, 0.2581], ["H", 0.5, 0.8333, 0.2581], ["H", 0.6667, 0.6667, 0.2581], ["H", 0.6667, 0.1667, 0.2581], ["H", 0.8333, 0.5, 0.2581], ["H", 0.0, 0.8333, 0.2581], ["H", 1.0, 0.3333, 0.2581], ["O", 0.131, 0.0755, 0.7923], ["O", 0.2898, 0.9246, 0.7815], ["Ga", 0.3125, 0.4371, 0.7811], ["Pr", 0.5635, 0.9254, 0.6732], ["O", 0.8395, 0.7877, 0.8139], ["Ga", 0.1605, 0.0407, 0.866], ["O", 0.2771, 0.0736, 0.9644], ["Pr", 0.3649, 0.643, 0.7259], ["O", 0.0404, 0.1024, 0.8566], ["O", 0.9583, 0.4561, 0.8464], ["O", 0.6293, 0.4389, 0.6917], ["Pr", 0.9591, 0.5718, 0.7393], ["O", 0.1216, 0.336, 0.7854], ["O", 0.7743, 0.8509, 0.6874], ["O", 0.2007, 0.5029, 0.6872], ["O", 0.2065, 0.3169, 0.9615], ["O", 0.4982, 0.0249, 0.6394], ["O", 0.8096, 0.5704, 0.9066], ["O", 0.2165, 0.0733, 0.9034], ["Pr", 0.1665, 0.5499, 0.8171], ["O", 0.9943, 0.8083, 0.746], ["O", 0.8795, 0.3759, 0.9126], ["O", 0.8712, 0.866, 0.9141], ["O", 0.8162, 0.1185, 0.6417], ["O", 0.4841, 0.969, 0.9581], ["Ga", 0.8666, 0.9905, 0.6594], ["O", 0.6391, 0.6463, 0.8624], ["Ga", 0.7718, 0.5048, 0.6653], ["Pr", 0.6083, 0.6105, 0.8113], ["Pr", 0.0514, 0.6281, 0.8825], ["O", 0.6412, 0.6399, 0.7571], ["O", 0.2571, 0.7265, 0.851], ["O", 0.4615, 0.1628, 0.7438], ["Ga", 0.8553, 0.0015, 0.9406], ["O", 0.9054, 0.077, 0.7585], ["O", 0.7816, 0.6499, 0.6438], ["O", 0.6127, 0.1149, 0.797], ["Pr", 0.0937, 0.4103, 0.9388], ["Pr", 0.4627, 0.8634, 0.7851], ["O", 0.6115, 0.8654, 0.8217], ["O", 0.4669, 0.4506, 0.9003], ["Pr", 0.9103, 0.3088, 0.6745], ["Pr", 0.2484, 0.9581, 0.7311], ["O", 0.5663, 0.8948, 0.7405], ["Ga", 0.331, 0.5208, 0.6585], ["Ga", 0.3817, 0.8043, 0.9366], ["O", 0.4934, 0.6617, 0.6846], ["O", 0.4899, 0.5229, 0.6411], ["Pr", 0.3758, 0.2693, 0.9351], ["Pr", 0.9484, 0.2495, 0.8709], ["Pr", 0.4009, 0.5992, 0.875], ["Pr", 0.6616, 0.6635, 0.9309], ["Pr", 0.6275, 0.4082, 0.8768], ["Pr", 0.5415, 0.4098, 0.7378], ["Pr", 0.0976, 0.244, 0.7279], ["Pr", 0.7035, 0.1629, 0.7422], ["Ga", 0.6428, 0.6852, 0.6606], ["O", 0.0425, 0.839, 0.8618], ["Pr", 0.0539, 0.834, 0.8031], ["O", 0.5197, 0.1936, 0.9022], ["Ga", 0.1678, 0.1674, 0.6613], ["O", 0.9939, 0.1448, 0.6841], ["O", 0.6817, 0.8429, 0.6381], ["O", 0.1913, 0.7107, 0.7254], ["O", 0.6345, 0.4052, 0.8265], ["O", 0.7418, 0.3881, 0.7587], ["O", 0.3161, 0.1672, 0.6401], ["O", 0.6766, 0.1514, 0.6934], ["O", 0.8849, 0.1678, 0.8179], ["O", 0.8435, 0.6585, 0.96], ["O", 0.1582, 0.4667, 0.8901], ["Ga", 0.8353, 0.4924, 0.9412], ["O", 0.3548, 0.9309, 0.6896], ["O", 0.9968, 0.5267, 0.962], ["O", 0.9965, 0.0071, 0.9626], ["O", 0.4861, 0.8174, 0.9039], ["O", 0.0044, 0.5909, 0.7898], ["O", 0.8613, 0.1694, 0.9605], ["O", 0.7142, 0.3463, 0.6421], ["O", 0.9326, 0.5419, 0.6849], ["O", 0.9364, 0.3261, 0.7246], ["O", 0.3586, 0.5172, 0.8284], ["Pr", 0.3994, 0.164, 0.7994], ["O", 0.0208, 0.011, 0.6398], ["Pr", 0.0846, 0.8958, 0.9354], ["Pr", 0.7994, 0.3739, 0.807], ["O", 0.0499, 0.6736, 0.6286], ["O", 0.3251, 0.6697, 0.6392], ["O", 0.1893, 0.3375, 0.6425], ["O", 0.8481, 0.093, 0.9072], ["Pr", 0.6819, 0.1515, 0.9284], ["Ga", 0.6944, 0.0546, 0.8261], ["Ga", 0.0072, 0.1428, 0.7935], ["O", 0.3122, 0.6459, 0.9586], ["O", 0.246, 0.1585, 0.6969], ["O", 0.3229, 0.4219, 0.7395], ["O", 0.6807, 0.3362, 0.9584], ["O", 0.3412, 0.622, 0.7776], ["Pr", 0.8366, 0.8675, 0.8636], ["O", 0.3151, 0.0685, 0.8444], ["Pr", 0.4802, 0.1857, 0.6727], ["O", 0.5163, 0.4896, 0.9608], ["Pr", 0.1715, 0.7035, 0.6714], ["Pr", 0.4074, 0.9694, 0.8774], ["Pr", 0.7998, 0.8447, 0.7391], ["O", 0.2326, 0.803, 0.915], ["O", 0.4406, 0.3822, 0.7865], ["O", 0.6733, 0.1216, 0.8604], ["O", 0.6913, 0.8574, 0.9592]]}, "structure_after_r2scan": {"lattice_angstrom": [[9.567, 5.524, 0.0], [-9.567, 5.524, 0.0], [0.0, 0.0, 46.676]], "sites_fractional": [["Ga", 0.0051, 0.5222, 0.6], ["Ga", 0.1521, 0.8173, 0.5993], ["Ga", 0.0025, 0.0045, 0.6009], ["Ga", 0.1686, 0.3373, 0.6031], ["Ga", 0.3356, 0.6715, 0.6001], ["Ga", 0.3281, 0.1657, 0.6025], ["Ga", 0.4977, 0.5023, 0.6024], ["Ga", 0.6678, 0.8363, 0.5991], ["Ga", 0.4952, 0.0051, 0.601], ["Ga", 0.6713, 0.3344, 0.6032], ["Ga", 0.8302, 0.6678, 0.6045], ["Ga", 0.828, 0.1622, 0.6031], ["N", 0.1747, 0.6687, 0.5837], ["N", 0.3212, 0.9947, 0.5882], ["N", 0.1659, 0.1719, 0.5874], ["N", 0.3324, 0.5015, 0.5876], ["N", 0.5013, 0.8395, 0.5874], ["N", 0.5011, 0.3338, 0.5897], ["N", 0.6654, 0.6666, 0.5877], ["N", 0.8363, 0.0038, 0.587], ["N", 0.6672, 0.169, 0.5877], ["N", 0.8301, 0.5041, 0.5879], ["N", 0.9929, 0.8336, 0.5881], ["N", 0.998, 0.3406, 0.5916], ["Ga", 0.1681, 0.6669, 0.5436], ["Ga", 0.3315, 0.9993, 0.546], ["Ga", 0.1669, 0.1677, 0.5458], ["Ga", 0.3331, 0.5, 0.5459], ["Ga", 0.4998, 0.8343, 0.5456], ["Ga", 0.5006, 0.3337, 0.5468], ["Ga", 0.6668, 0.666, 0.546], ["Ga", 0.8341, 0.001, 0.5454], ["Ga", 0.6672, 0.1675, 0.546], ["Ga", 0.832, 0.5007, 0.5459], ["Ga", 0.998, 0.8329, 0.5458], ["Ga", 0.9999, 0.3343, 0.547], ["N", 0.0, 0.5, 0.5318], ["N", 0.1667, 0.8333, 0.5318], ["N", 0.0, 0.0, 0.5318], ["N", 0.1667, 0.3333, 0.5318], ["N", 0.3333, 0.6667, 0.5318], ["N", 0.3333, 0.1667, 0.5318], ["N", 0.5, 0.5, 0.5318], ["N", 0.6667, 0.8333, 0.5318], ["N", 0.5, 0.0, 0.5318], ["N", 0.6667, 0.3333, 0.5318], ["N", 0.8333, 0.6667, 0.5318], ["N", 0.8333, 0.1667, 0.5318], ["Ga", 0.0, 0.5, 0.4898], ["Ga", 0.1667, 0.8333, 0.4898], ["Ga", 0.0, 0.0, 0.4898], ["Ga", 0.1667, 0.3333, 0.4898], ["Ga", 0.3333, 0.6667, 0.4898], ["Ga", 0.3333, 0.1667, 0.4898], ["Ga", 0.5, 0.5, 0.4898], ["Ga", 0.6667, 0.8333, 0.4898], ["Ga", 0.5, 0.0, 0.4898], ["Ga", 0.6667, 0.3333, 0.4898], ["Ga", 0.8333, 0.6667, 0.4898], ["Ga", 0.8333, 0.1667, 0.4898], ["N", 0.1667, 0.6667, 0.4761], ["N", 0.3333, 1.0, 0.4761], ["N", 0.1667, 0.1667, 0.4761], ["N", 0.3333, 0.5, 0.4761], ["N", 0.5, 0.8333, 0.4761], ["N", 0.5, 0.3333, 0.4761], ["N", 0.6667, 0.6667, 0.4761], ["N", 0.8333, 1.0, 0.4761], ["N", 0.6667, 0.1667, 0.4761], ["N", 0.8333, 0.5, 0.4761], ["N", 0.0, 0.8333, 0.4761], ["N", 1.0, 0.3333, 0.4761], ["Ga", 0.1667, 0.6667, 0.4342], ["Ga", 0.3333, 1.0, 0.4342], ["Ga", 0.1667, 0.1667, 0.4342], ["Ga", 0.3333, 0.5, 0.4342], ["Ga", 0.5, 0.8333, 0.4342], ["Ga", 0.5, 0.3333, 0.4342], ["Ga", 0.6667, 0.6667, 0.4342], ["Ga", 0.8333, 1.0, 0.4342], ["Ga", 0.6667, 0.1667, 0.4342], ["Ga", 0.8333, 0.5, 0.4342], ["Ga", 0.0, 0.8333, 0.4342], ["Ga", 1.0, 0.3333, 0.4342], ["N", 0.0, 0.5, 0.4205], ["N", 0.1667, 0.8333, 0.4205], ["N", 0.0, 0.0, 0.4205], ["N", 0.1667, 0.3333, 0.4205], ["N", 0.3333, 0.6667, 0.4205], ["N", 0.3333, 0.1667, 0.4205], ["N", 0.5, 0.5, 0.4205], ["N", 0.6667, 0.8333, 0.4205], ["N", 0.5, 0.0, 0.4205], ["N", 0.6667, 0.3333, 0.4205], ["N", 0.8333, 0.6667, 0.4205], ["N", 0.8333, 0.1667, 0.4205], ["Ga", 0.0, 0.5, 0.3785], ["Ga", 0.1667, 0.8333, 0.3785], ["Ga", 0.0, 0.0, 0.3785], ["Ga", 0.1667, 0.3333, 0.3785], ["Ga", 0.3333, 0.6667, 0.3785], ["Ga", 0.3333, 0.1667, 0.3785], ["Ga", 0.5, 0.5, 0.3785], ["Ga", 0.6667, 0.8333, 0.3785], ["Ga", 0.5, 0.0, 0.3785], ["Ga", 0.6667, 0.3333, 0.3785], ["Ga", 0.8333, 0.6667, 0.3785], ["Ga", 0.8333, 0.1667, 0.3785], ["N", 0.1667, 0.6667, 0.3648], ["N", 0.3333, 1.0, 0.3648], ["N", 0.1667, 0.1667, 0.3648], ["N", 0.3333, 0.5, 0.3648], ["N", 0.5, 0.8333, 0.3648], ["N", 0.5, 0.3333, 0.3648], ["N", 0.6667, 0.6667, 0.3648], ["N", 0.8333, 1.0, 0.3648], ["N", 0.6667, 0.1667, 0.3648], ["N", 0.8333, 0.5, 0.3648], ["N", 0.0, 0.8333, 0.3648], ["N", 1.0, 0.3333, 0.3648], ["H", 0.3333, 1.0, 0.343], ["H", 0.1667, 0.1667, 0.343], ["H", 0.3333, 0.5, 0.343], ["H", 0.5, 0.8333, 0.343], ["H", 0.6667, 0.6667, 0.343], ["H", 0.6667, 0.1667, 0.343], ["H", 0.8333, 0.5, 0.343], ["H", 0.0, 0.8333, 0.343], ["H", 1.0, 0.3333, 0.343], ["Ga", 0.9986, 0.5009, 0.0007], ["Ga", 0.1697, 0.8324, 0.0081], ["Ga", 0.9992, 0.0054, 0.0005], ["Ga", 0.1709, 0.3296, 0.998], ["Ga", 0.3377, 0.6658, 0.9989], ["Ga", 0.3245, 0.1516, 0.9997], ["Ga", 0.501, 0.4944, 0.9988], ["Ga", 0.6707, 0.8344, 0.998], ["Ga", 0.5018, 0.9964, 0.9975], ["Ga", 0.6684, 0.3324, 0.9982], ["Ga", 0.8338, 0.6636, 0.9986], ["Ga", 0.8341, 0.1636, 0.999], ["N", 0.1702, 0.6647, 0.0143], ["N", 0.3391, 0.9958, 0.015], ["N", 0.1671, 0.1659, 0.0145], ["N", 0.3354, 0.4991, 0.0128], ["N", 0.5027, 0.8319, 0.0125], ["N", 0.4965, 0.3234, 0.0124], ["N", 0.6684, 0.6655, 0.0126], ["N", 0.8317, 0.9981, 0.0145], ["N", 0.6659, 0.1643, 0.0124], ["N", 0.832, 0.4989, 0.0141], ["N", 0.0012, 0.834, 0.0129], ["N", 0.0031, 0.3335, 0.0122], ["Ga", 0.1675, 0.6644, 0.0565], ["Ga", 0.3368, 0.002, 0.0566], ["Ga", 0.1669, 0.1674, 0.0556], ["Ga", 0.3336, 0.4995, 0.0548], ["Ga", 0.5009, 0.8336, 0.0546], ["Ga", 0.4999, 0.3321, 0.0546], ["Ga", 0.6665, 0.6669, 0.0546], ["Ga", 0.8322, 0.9996, 0.0556], ["Ga", 0.6665, 0.1665, 0.0545], ["Ga", 0.8323, 0.4995, 0.0555], ["Ga", 0.9977, 0.8333, 0.056], ["Ga", 0.0006, 0.3324, 0.0547], ["N", 0.0, 0.5, 0.0694], ["N", 0.1667, 0.8333, 0.0694], ["N", 0.0, 0.0, 0.0694], ["N", 0.1667, 0.3333, 0.0694], ["N", 0.3333, 0.6667, 0.0694], ["N", 0.3333, 0.1667, 0.0694], ["N", 0.5, 0.5, 0.0694], ["N", 0.6667, 0.8333, 0.0694], ["N", 0.5, 0.0, 0.0694], ["N", 0.6667, 0.3333, 0.0694], ["N", 0.8333, 0.6667, 0.0694], ["N", 0.8333, 0.1667, 0.0694], ["Ga", 0.0, 0.5, 0.1113], ["Ga", 0.1667, 0.8333, 0.1113], ["Ga", 0.0, 0.0, 0.1113], ["Ga", 0.1667, 0.3333, 0.1113], ["Ga", 0.3333, 0.6667, 0.1113], ["Ga", 0.3333, 0.1667, 0.1113], ["Ga", 0.5, 0.5, 0.1113], ["Ga", 0.6667, 0.8333, 0.1113], ["Ga", 0.5, 0.0, 0.1113], ["Ga", 0.6667, 0.3333, 0.1113], ["Ga", 0.8333, 0.6667, 0.1113], ["Ga", 0.8333, 0.1667, 0.1113], ["N", 0.1667, 0.6667, 0.125], ["N", 0.3333, 1.0, 0.125], ["N", 0.1667, 0.1667, 0.125], ["N", 0.3333, 0.5, 0.125], ["N", 0.5, 0.8333, 0.125], ["N", 0.5, 0.3333, 0.125], ["N", 0.6667, 0.6667, 0.125], ["N", 0.8333, 1.0, 0.125], ["N", 0.6667, 0.1667, 0.125], ["N", 0.8333, 0.5, 0.125], ["N", 0.0, 0.8333, 0.125], ["N", 1.0, 0.3333, 0.125], ["Ga", 0.1667, 0.6667, 0.1669], ["Ga", 0.3333, 1.0, 0.1669], ["Ga", 0.1667, 0.1667, 0.1669], ["Ga", 0.3333, 0.5, 0.1669], ["Ga", 0.5, 0.8333, 0.1669], ["Ga", 0.5, 0.3333, 0.1669], ["Ga", 0.6667, 0.6667, 0.1669], ["Ga", 0.8333, 1.0, 0.1669], ["Ga", 0.6667, 0.1667, 0.1669], ["Ga", 0.8333, 0.5, 0.1669], ["Ga", 0.0, 0.8333, 0.1669], ["Ga", 1.0, 0.3333, 0.1669], ["N", 0.0, 0.5, 0.1806], ["N", 0.1667, 0.8333, 0.1806], ["N", 0.0, 0.0, 0.1806], ["N", 0.1667, 0.3333, 0.1806], ["N", 0.3333, 0.6667, 0.1806], ["N", 0.3333, 0.1667, 0.1806], ["N", 0.5, 0.5, 0.1806], ["N", 0.6667, 0.8333, 0.1806], ["N", 0.5, 0.0, 0.1806], ["N", 0.6667, 0.3333, 0.1806], ["N", 0.8333, 0.6667, 0.1806], ["N", 0.8333, 0.1667, 0.1806], ["Ga", 0.0, 0.5, 0.2226], ["Ga", 0.1667, 0.8333, 0.2226], ["Ga", 0.0, 0.0, 0.2226], ["Ga", 0.1667, 0.3333, 0.2226], ["Ga", 0.3333, 0.6667, 0.2226], ["Ga", 0.3333, 0.1667, 0.2226], ["Ga", 0.5, 0.5, 0.2226], ["Ga", 0.6667, 0.8333, 0.2226], ["Ga", 0.5, 0.0, 0.2226], ["Ga", 0.6667, 0.3333, 0.2226], ["Ga", 0.8333, 0.6667, 0.2226], ["Ga", 0.8333, 0.1667, 0.2226], ["N", 0.1667, 0.6667, 0.2363], ["N", 0.3333, 1.0, 0.2363], ["N", 0.1667, 0.1667, 0.2363], ["N", 0.3333, 0.5, 0.2363], ["N", 0.5, 0.8333, 0.2363], ["N", 0.5, 0.3333, 0.2363], ["N", 0.6667, 0.6667, 0.2363], ["N", 0.8333, 1.0, 0.2363], ["N", 0.6667, 0.1667, 0.2363], ["N", 0.8333, 0.5, 0.2363], ["N", 0.0, 0.8333, 0.2363], ["N", 1.0, 0.3333, 0.2363], ["H", 0.3333, 1.0, 0.2581], ["H", 0.1667, 0.1667, 0.2581], ["H", 0.3333, 0.5, 0.2581], ["H", 0.5, 0.8333, 0.2581], ["H", 0.6667, 0.6667, 0.2581], ["H", 0.6667, 0.1667, 0.2581], ["H", 0.8333, 0.5, 0.2581], ["H", 0.0, 0.8333, 0.2581], ["H", 1.0, 0.3333, 0.2581], ["O", 0.125, 0.0807, 0.7974], ["O", 0.2802, 0.9344, 0.7811], ["Ga", 0.3076, 0.4584, 0.7816], ["Pr", 0.5519, 0.9215, 0.6707], ["O", 0.8245, 0.8104, 0.8111], ["Ga", 0.1486, 0.0501, 0.8634], ["O", 0.2714, 0.0817, 0.9631], ["Pr", 0.3532, 0.665, 0.7274], ["O", 0.0361, 0.1223, 0.8578], ["O", 0.9397, 0.4633, 0.8467], ["O", 0.6104, 0.4286, 0.6914], ["Pr", 0.9353, 0.5652, 0.74], ["O", 0.1159, 0.3396, 0.7885], ["O", 0.7656, 0.8601, 0.6892], ["O", 0.1906, 0.5105, 0.6876], ["O", 0.1918, 0.329, 0.9586], ["O", 0.4893, 0.0314, 0.6391], ["O", 0.807, 0.5658, 0.9055], ["O", 0.212, 0.0616, 0.9009], ["Pr", 0.1402, 0.5413, 0.817], ["O", 0.9793, 0.8113, 0.748], ["O", 0.9049, 0.3911, 0.9133], ["O", 0.8663, 0.8673, 0.9123], ["O", 0.8114, 0.1214, 0.6424], ["O", 0.4898, 0.9856, 0.9575], ["Ga", 0.8642, 0.9997, 0.6616], ["O", 0.6381, 0.655, 0.8617], ["Ga", 0.7557, 0.501, 0.6658], ["Pr", 0.6092, 0.6035, 0.8096], ["Pr", 0.0447, 0.6439, 0.8791], ["O", 0.6312, 0.6399, 0.7575], ["O", 0.2515, 0.7427, 0.8449], ["O", 0.4547, 0.1635, 0.7367], ["Ga", 0.8397, 0.9973, 0.9391], ["O", 0.9093, 0.0824, 0.7611], ["O", 0.7738, 0.6509, 0.6449], ["O", 0.5918, 0.1148, 0.8002], ["Pr", 0.1391, 0.4719, 0.9342], ["Pr", 0.4357, 0.8532, 0.7943], ["O", 0.593, 0.8822, 0.8344], ["O", 0.4584, 0.4728, 0.9], ["Pr", 0.8854, 0.3043, 0.6769], ["Pr", 0.2323, 0.9514, 0.7312], ["O", 0.5436, 0.8921, 0.7491], ["Ga", 0.326, 0.5278, 0.6599], ["Ga", 0.384, 0.8238, 0.9363], ["O", 0.4852, 0.6683, 0.6855], ["O", 0.4853, 0.5318, 0.6415], ["Pr", 0.3587, 0.2775, 0.9327], ["Pr", 0.9421, 0.2666, 0.8724], ["Pr", 0.4162, 0.6483, 0.8691], ["Pr", 0.6622, 0.6569, 0.9294], ["Pr", 0.6142, 0.4173, 0.8759], ["Pr", 0.5206, 0.4112, 0.7375], ["Pr", 0.0803, 0.2598, 0.7307], ["Pr", 0.6642, 0.154, 0.7436], ["Ga", 0.6363, 0.6899, 0.6617], ["O", 0.0339, 0.8509, 0.8572], ["Pr", 0.0371, 0.8335, 0.8011], ["O", 0.5103, 0.215, 0.9053], ["Ga", 0.1642, 0.1725, 0.6628], ["O", 0.9907, 0.1564, 0.6857], ["O", 0.6779, 0.8453, 0.6386], ["O", 0.1645, 0.7089, 0.7249], ["O", 0.6201, 0.4078, 0.8264], ["O", 0.7126, 0.3853, 0.7604], ["O", 0.3111, 0.1689, 0.6413], ["O", 0.6619, 0.1387, 0.6942], ["O", 0.8689, 0.1737, 0.8205], ["O", 0.8501, 0.6635, 0.959], ["O", 0.1691, 0.4962, 0.8836], ["Ga", 0.8482, 0.4979, 0.9405], ["O", 0.3466, 0.9162, 0.6905], ["O", 0.0095, 0.5374, 0.9621], ["O", 0.9855, 0.0095, 0.9618], ["O", 0.4771, 0.8455, 0.9019], ["O", 0.9827, 0.586, 0.7905], ["O", 0.8278, 0.1444, 0.9603], ["O", 0.7117, 0.3459, 0.6428], ["O", 0.9151, 0.5379, 0.6858], ["O", 0.9145, 0.3297, 0.7276], ["O", 0.3778, 0.5611, 0.8213], ["Pr", 0.3821, 0.1671, 0.8002], ["O", 0.0153, 0.0156, 0.6412], ["Pr", 0.0725, 0.8976, 0.9353], ["Pr", 0.7813, 0.3676, 0.8077], ["O", 0.0417, 0.672, 0.6285], ["O", 0.3203, 0.6761, 0.6398], ["O", 0.1901, 0.3426, 0.6434], ["O", 0.8238, 0.0823, 0.9047], ["Pr", 0.6835, 0.1657, 0.9265], ["Ga", 0.6772, 0.072, 0.8316], ["Ga", 0.9995, 0.1468, 0.797], ["O", 0.326, 0.6677, 0.9588], ["O", 0.2367, 0.1501, 0.6978], ["O", 0.3104, 0.4389, 0.7401], ["O", 0.6993, 0.3441, 0.9589], ["O", 0.2933, 0.6274, 0.7756], ["Pr", 0.8242, 0.8836, 0.8614], ["O", 0.3192, 0.0984, 0.846], ["Pr", 0.4648, 0.1758, 0.6762], ["O", 0.5124, 0.4795, 0.9604], ["Pr", 0.1562, 0.6963, 0.6722], ["Pr", 0.3865, 0.9969, 0.8817], ["Pr", 0.7909, 0.8533, 0.7414], ["O", 0.2169, 0.7976, 0.9166], ["O", 0.4217, 0.382, 0.7855], ["O", 0.6748, 0.1698, 0.8632], ["O", 0.6826, 0.8412, 0.9583]]}, "definitions": "The barrier for holes is the channel's valence edge less the insulator's, and that for electrons is the insulator's conduction edge less the channel's. By our own rule, the glass's valence edge passes over one filled level for every 20 anions, which in oxides usually puts it 0.2 to 0.7 eV under the highest, and with nitrogen can put it further. Its conduction edge passes over up to as many empty levels that are spread over fewer than ten atoms.", "run_times": ["r²SCAN and HSE06 on the channel's crystal in our DFT code (4 atoms): 11 s on 16 vCPUs (Intel Xeon).", "melt, quench and vibrations of the glass with PET-MAD, 6 runs (100 atoms): 1,234 to 2,004 s each on 4 vCPUs (AMD EPYC, Intel Xeon).", "r²SCAN relaxation of the glass in our DFT code, 6 runs (100 atoms): 270 to 1,003 s each on 16 vCPUs (AMD EPYC, Intel Xeon).", "levels of the glass in our DFT code, once with HSE06 and twice with dielectric-dependent PBE0, 6 runs (100 atoms): 258 to 734 s each on 16 vCPUs (AMD EPYC, Intel Xeon).", "melt and quench of the insulator on the channel with PET-MAD, 10 runs (277 atoms): 893 to 1,693 s each on 16 vCPUs (AMD EPYC, Intel Xeon).", "r²SCAN relaxation of the stack in our DFT code, 10 runs (367 atoms): 499 to 2,370 s each on 16 vCPUs (AMD EPYC, Intel Xeon)."]}